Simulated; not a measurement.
{"material": "amorphous Al₈₄Hf₁₆ oxide", "family": "amorphous high-κ oxides", "design": {"base": "Al", "second": "Hf", "second_percent": 16, "third": null, "third_percent": 0, "fourth": null, "fourth_percent": 0, "nitrogen": 0}, "nominal_atomic_percent": {"Al": 32.56, "Hf": 6.2, "O": 61.24}, "method": "One cell of this glass, which learned potentials quenched from the melt and DFT then relaxed. One cell's values scatter about the glass's. Springs kept the hot anions from pairing. So fast a quench leaves more disorder than a real glass has, and the composition may really crystallise or unmix. VASP then calculated the cells in r²SCAN+rVV10 at one k-point, without spin. A cell counts as relaxed if no force is over 0.15 eV/Å. A learned potential proposes how the ions follow a strain or a field, and directions in which it slides are pinned. That can leave one cell's modulus a fifth too high. The moduli are Voigt's averages, an upper bound. Neighbours are counted within 1.32 times the cation's usual distance to its three nearest anions, and their means are over the cations. The mean bond length averages each kind of bond's median. The formation energy is from the elements' crystals and molecules, whose runs had their own cutoff and k-meshes, with no correction. The electrons' responses are plain r²SCAN's. The spectrum is of independent electrons on a finer mesh, with the empty bands raised by HSE06's shift. Tauc's line is fitted where α is 30,000 to 200,000 per cm, and no gap is given where it ends well below the cells' lowest transitions. The index is at 633 nm, from ε∞ in a finite field, with that spectrum's dispersion.", "check_against_measurements": {"summary": "Against measurements on dense films and bulk glasses of oxides and oxynitrides, this method's mean error, and its root-mean-square error in a change, were: density 1% low and 5% (45 cases); Young's modulus 18% low and 21% (29 cases); index 1% high and 3% (34 cases); dielectric constant κ 3% low and 37% (76 cases); Tauc gap 13% low and 23% (31 cases, and 1 with no value). Over amorphous materials of all sorts, they were 1% high and 2% for 50 bond lengths, and 1% high and 13% for 53 coordination numbers. No formation energy or thermal conductivity was compared.", "properties": {"density": {"bar": "met", "least_change_taken_as_resolved": "12%"}, "Young's modulus": {"bar": "missed, with an error in a change of 21% (23% among films), against a bar of 11% and 64% for predicting no change", "least_change_taken_as_resolved": "26%"}, "refractive index": {"bar": "missed, with an error in a change of 4.1% among films, against a bar of 3.5% and 19% for predicting no change", "least_change_taken_as_resolved": "7%"}, "dielectric constant κ": {"bar": "missed, with an error in a change of 37% (45% among films), against a bar of 15% and 90% for predicting no change", "least_change_taken_as_resolved": "57%"}, "Tauc gap": {"bar": "missed, with an error in a change of 23%, against a bar of 9% and 39% for predicting no change", "least_change_taken_as_resolved": "26%"}, "mean bond length": {"bar": "missed, with an error in a change of 2.7% among films, against a bar of 2% and 22% for predicting no change", "least_change_taken_as_resolved": "4%"}, "mean coordination number": {"bar": "missed, with an error in a change of 13% (15% among films), against a bar of 10% and 69% for predicting no change", "least_change_taken_as_resolved": "17%"}}}, "atoms_in_the_cell": {"Al": 32, "Hf": 6, "O": 60}, "density_g_per_cm3": 4.595, "youngs_modulus_gpa": 164.511, "mean_coordination": 4.842, "mean_bond_length_angstrom": 1.866, "formation_energy_ev_per_atom": -3.327, "static_dielectric_constant": 10.461, "refractive_index": 1.775, "tauc_gap_ev": 6.029, "bulk_modulus_gpa": 136.572, "shear_modulus_gpa": 63.311, "electronic_dielectric_constant": 3.096, "hse06_gap_between_levels_at_gamma_ev": 5.557, "failures": [], "structure_from_the_learned_potential": {"cubic_cell_side_angstrom": 10.15, "positions_angstrom": {"Al": [[3.912, 9.813, 2.153], [10.114, 6.591, 4.855], [9.615, 0.822, 7.971], [7.752, 8.757, 2.481], [0.393, 4.18, 7.218], [9.834, 6.925, 2.0], [4.394, 5.299, 6.171], [6.585, 0.49, 7.453], [2.604, 3.209, 4.853], [2.723, 8.52, 8.456], [2.945, 6.396, 4.244], [4.766, 6.519, 9.016], [0.153, 1.563, 5.003], [7.526, 6.339, 7.22], [2.624, 4.221, 2.025], [5.045, 6.667, 1.918], [8.591, 1.314, 0.908], [5.298, 9.624, 9.524], [0.174, 4.735, 0.117], [7.479, 6.168, 3.354], [6.691, 0.907, 3.222], [1.347, 0.282, 0.25], [0.94, 9.809, 2.639], [2.913, 4.604, 9.123], [5.602, 7.9, 6.142], [8.416, 8.476, 9.477], [10.097, 7.508, 7.598], [5.292, 3.615, 3.4], [8.277, 9.025, 5.485], [2.241, 7.375, 0.947], [4.327, 0.323, 5.0], [7.909, 3.173, 8.423]], "Hf": [[7.331, 3.392, 5.619], [2.517, 1.645, 7.446], [4.796, 2.353, 10.064], [9.632, 3.823, 3.165], [7.061, 4.378, 0.922], [1.594, 9.09, 5.724]], "O": [[5.538, 9.68, 6.127], [2.005, 8.86, 9.991], [1.603, 7.328, 4.761], [2.91, 9.788, 7.203], [5.511, 4.327, 5.239], [5.05, 0.268, 3.371], [8.407, 2.847, 1.794], [1.093, 2.712, 4.01], [9.381, 2.851, 7.365], [3.104, 6.326, 9.866], [7.503, 4.636, 7.245], [2.929, 4.933, 5.221], [4.014, 5.283, 7.876], [4.387, 6.953, 5.293], [5.132, 0.885, 8.492], [8.879, 7.451, 3.551], [8.488, 1.495, 9.305], [9.772, 8.182, 5.937], [8.697, 4.306, 9.717], [3.245, 5.914, 2.526], [5.709, 2.951, 1.684], [0.646, 6.364, 0.604], [1.088, 8.119, 2.226], [0.913, 3.868, 1.527], [1.179, 1.254, 8.982], [8.865, 2.427, 4.601], [3.006, 9.489, 4.395], [3.485, 2.901, 8.563], [1.655, 3.205, 6.462], [3.53, 3.339, 3.281], [9.798, 9.192, 8.61], [10.078, 0.439, 1.323], [7.307, 7.498, 5.753], [7.366, 0.28, 1.697], [5.987, 5.193, 2.763], [3.555, 1.803, 5.583], [0.467, 5.56, 3.473], [8.215, 4.934, 4.429], [6.438, 7.567, 2.718], [6.378, 3.368, 9.436], [2.329, 0.42, 1.83], [4.394, 8.286, 8.896], [1.671, 7.635, 7.428], [8.215, 0.078, 6.777], [6.863, 2.198, 7.129], [5.754, 6.066, 0.32], [8.641, 8.125, 1.05], [3.93, 8.101, 1.678], [4.688, 0.408, 0.719], [10.029, 5.764, 6.514], [7.668, 9.764, 4.017], [5.863, 6.827, 7.561], [8.598, 7.018, 8.43], [3.455, 3.847, 0.546], [6.344, 2.35, 4.107], [8.512, 5.512, 1.93], [6.927, 9.294, 9.001], [1.157, 4.518, 8.798], [0.349, 10.125, 4.216], [0.671, 0.759, 6.514]]}}, "structure_relaxed_by_dft": {"cubic_cell_side_angstrom": 10.151, "positions_angstrom": {"Al": [[3.905, 9.807, 2.167], [10.112, 6.594, 4.854], [9.622, 0.827, 7.969], [7.749, 8.756, 2.479], [0.401, 4.18, 7.222], [9.839, 6.925, 2.004], [4.394, 5.3, 6.174], [6.586, 0.493, 7.452], [2.609, 3.203, 4.861], [2.724, 8.526, 8.446], [2.942, 6.396, 4.247], [4.758, 6.519, 9.015], [0.146, 1.568, 5.007], [7.517, 6.338, 7.227], [2.623, 4.218, 2.034], [5.035, 6.662, 1.918], [8.587, 1.315, 0.904], [5.3, 9.624, 9.528], [0.172, 4.736, 0.113], [7.475, 6.167, 3.348], [6.695, 0.919, 3.21], [1.35, 0.286, 0.247], [0.937, 9.812, 2.635], [2.917, 4.599, 9.131], [5.602, 7.901, 6.144], [8.421, 8.478, 9.478], [10.096, 7.509, 7.594], [5.289, 3.614, 3.407], [8.278, 9.036, 5.481], [2.236, 7.383, 0.939], [4.334, 0.318, 4.992], [7.913, 3.17, 8.427]], "Hf": [[7.332, 3.394, 5.622], [2.537, 1.643, 7.448], [4.793, 2.347, 10.078], [9.629, 3.825, 3.16], [7.053, 4.374, 0.923], [1.596, 9.093, 5.712]], "O": [[5.542, 9.681, 6.126], [2.01, 8.866, 9.982], [1.601, 7.329, 4.758], [2.917, 9.786, 7.187], [5.508, 4.333, 5.233], [5.06, 0.269, 3.366], [8.4, 2.837, 1.803], [1.089, 2.724, 4.023], [9.386, 2.848, 7.365], [3.103, 6.325, 9.868], [7.504, 4.636, 7.254], [2.931, 4.932, 5.222], [4.014, 5.274, 7.878], [4.381, 6.957, 5.298], [5.126, 0.885, 8.49], [8.875, 7.449, 3.549], [8.495, 1.501, 9.303], [9.773, 8.189, 5.933], [8.696, 4.303, 9.723], [3.253, 5.904, 2.537], [5.707, 2.942, 1.695], [0.647, 6.362, 0.604], [1.087, 8.123, 2.222], [0.911, 3.87, 1.526], [1.183, 1.256, 8.975], [8.857, 2.427, 4.597], [3.012, 9.487, 4.369], [3.484, 2.902, 8.582], [1.668, 3.203, 6.472], [3.528, 3.333, 3.287], [9.798, 9.192, 8.606], [10.076, 0.441, 1.317], [7.31, 7.509, 5.765], [7.363, 0.276, 1.685], [5.987, 5.187, 2.759], [3.555, 1.794, 5.577], [0.462, 5.571, 3.461], [8.207, 4.935, 4.429], [6.435, 7.563, 2.708], [6.383, 3.351, 9.442], [2.326, 0.416, 1.823], [4.394, 8.288, 8.892], [1.671, 7.641, 7.421], [8.219, 0.079, 6.781], [6.866, 2.199, 7.133], [5.749, 6.064, 0.316], [8.64, 8.12, 1.05], [3.921, 8.096, 1.682], [4.683, 0.401, 0.726], [10.04, 5.761, 6.512], [7.672, 9.771, 4.009], [5.854, 6.825, 7.559], [8.595, 7.022, 8.428], [3.467, 3.857, 0.56], [6.341, 2.351, 4.117], [8.511, 5.509, 1.933], [6.93, 9.298, 9.002], [1.159, 4.518, 8.802], [0.355, 10.133, 4.217], [0.677, 0.762, 6.513]]}}, "run_times": ["melt and quench on the learned potential PET-MAD-S 1.6, 6 runs (98 atoms): 6,262 to 6,915 s each on 4 vCPUs (AMD EPYC).", "r²SCAN+rVV10 relaxation in VASP, 6 runs (98 atoms): 182 to 388 s each on 16 vCPUs (AMD EPYC, Intel Xeon).", "r²SCAN response to a field in VASP, 4 runs (98 atoms): 482 to 893 s each on 16 vCPUs (AMD EPYC).", "r²SCAN+rVV10 force constants in VASP, 4 runs (98 atoms): 388 to 671 s each on 16 vCPUs (AMD EPYC, Intel Xeon).", "r²SCAN+rVV10 elastic constants in VASP, 6 runs (98 atoms): 420 to 745 s each on 16 vCPUs (AMD EPYC, Intel Xeon).", "HSE06 levels in VASP, 4 runs (98 atoms): 98 to 168 s each on 16 vCPUs (AMD EPYC, Intel Xeon).", "r²SCAN optical spectrum in VASP, 4 runs (98 atoms): 250 to 460 s each on 16 vCPUs (AMD EPYC)."]}